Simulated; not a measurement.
{"formula": "LiSrBO3", "space_group": "P2_1/c", "property": "relaxed structure and ground state", "method": {"name": "PBEsol", "program": "dft", "in_general": "The crystal is relaxed with density functional theory in a plane-wave PAW code, using PBEsol, a GGA functional, with spin. DFT starts from a learned potential's guess (PET-MAD or PET-OMat) where that lies near the starting structure, and from the starting structure too where the guess goes far. A few collinear magnetic orders are tried wherever a moment survives, and the relaxation keeps the starting symmetry unless such an order lowers it. All this is at 0 K, for perfectly ordered crystals, without zero-point energy, spin–orbit coupling, a Hubbard U or long-range dispersion forces."}, "values": {"volume_Å3_per_atom": 11.62, "density_g_per_cm3": 3.65, "formation_energy_eV_per_atom": -2.701, "band_gap_eV": 4.48, "least_direct_gap_eV": 4.73, "magnetic_order": "none"}, "structure": {"cell": {"a": 6.498, "b": 6.645, "c": 7.724, "beta": 123.3}, "sites": [["Li", "4e", 0.0914, 0.0944, 0.1927], ["Sr", "4e", 0.3358, 0.6213, 0.1323], ["B", "4e", 0.2388, 0.1313, 0.9265], ["O", "4e", 0.0626, 0.1058, 0.7159], ["O", "4e", 0.257, 0.5118, 0.5644], ["O", "4e", 0.3897, 0.2018, 0.4943]], "relaxed_in": "PBEsol", "starting_structure": "a measured one from the Crystallography Open Database", "before_relaxation": {"space_group": "P2_1/c", "cell": {"a": 6.48, "b": 6.68, "c": 7.702, "beta": 123.11}, "sites": [["Li", "4e", 0.0928, 0.0914, 0.193], ["Sr", "4e", 0.3344, 0.6238, 0.1324], ["B", "4e", 0.2384, 0.1326, 0.927], ["O", "4e", 0.0618, 0.1105, 0.7178], ["O", "4e", 0.2596, 0.5103, 0.5633], ["O", "4e", 0.3867, 0.2007, 0.494]]}}, "measured": ["Measured at an unlisted temperature: a = 6.480 Å, b = 6.680 Å, c = 7.702 Å and β = 123.11° (Cheng et al., Chemistry of Materials 13, 1841, 2001; COD 4001744). The relaxed volume is 0.2% smaller. In the measured cell, the relaxed fractional coordinates put every atom within 0.04 Å of its measured place."], "notes_on_the_results": {"notes": ["Relaxed LiSrBO₃: space group P2_1/c, 24 atoms in the primitive cell, 11.62 Å³ per atom, 3.65 g/cm³", "Neighbours: Li has 5 O at 1.95 to 2.18 Å. Sr has 7 O at 2.49 to 2.69 Å. B has 3 O (2 at 1.38 and 1 at 1.39 Å). O1 has 1 B at 1.39 Å, 2 Li at 2.01 and 2.02 Å and 2 Sr at 2.51 and 2.67 Å. O2 has 1 B at 1.38 Å, 2 Li at 1.95 and 2.11 Å and 2 Sr at 2.49 and 2.54 Å. O3 has 1 B at 1.38 Å, 1 Li at 2.18 Å and 3 Sr (1 at 2.51, 1 at 2.52 and 1 at 2.69 Å). The shortest Li–B distance is 2.35 Å, Li–Li 2.82 Å, Sr–B 2.99 Å, Li–Sr 3.15 Å and Sr–Sr 3.83 Å.", "Formation energy: −2.701 eV per atom, from bcc Li (space group Im-3m), fcc Sr (space group Fm-3m), α-rhombohedral B (space group R-3m) and O₂ molecules.", "Magnetism: no moments survive from a start with parallel spins.", "Band gap (PBEsol): 4.48 eV, indirect, from the zone-boundary point k = (0.5, 0, 0) to Γ. The least direct gap is 4.73 eV, at a point near k = (0.02, 0, 0.07). Here k is in the reciprocal axes of the conventional cell."]}, "run_times": {"this_calculation": ["The learned potential PET-MAD, first guess at the structure, which DFT may not use (24 atoms): 10 s on 4 vCPUs (Intel Xeon).", "PBEsol single point (24 atoms, 36 k-points, spin-polarised): 10 s on 4 vCPUs (AMD EPYC).", "PBEsol single point (24 atoms, 150 k-points): 5 s on 16 vCPUs (AMD EPYC).", "PBEsol relaxation (24 atoms, 36 k-points, 7 steps): 10 s on 16 vCPUs (Intel Xeon).", "PBEsol single point with band energies (24 atoms, 36 k-points, bands at 86 k-points): 10 s on 16 vCPUs (Intel Xeon).", "PBEsol single point with band energies, 2 runs (24 atoms, 36 k-points): 6 s (bands at 11 k-points) and 6 s (bands at 10 k-points) on 4 vCPUs (AMD EPYC).", "Together these used 8.8 vCPU-minutes."]}}